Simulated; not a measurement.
{"formula": "C9H7NO2", "space_group": "P2_1", "property": "electric field gradients and quadrupole couplings", "method": {"name": "r²SCAN+rVV10", "program": "dft", "known_error": "In our tests on 74 crystals, 83 quadrupole couplings of various elements lay typically 10% from the measured ones, and within 25% four times in five, though small ones can be far off."}, "notes": ["The gradients are for atoms at rest. Vzz is the tensor's principal value of largest size. A coupling is the size of eQVzz/h, for the isotope's tabulated quadrupole moment Q (Stone, IAEA, INDC(NDS)-0833, 2021). A site's number counts its element's sites in the structure's order.", "Our tests had no ²H, and no ¹⁴N in a molecule. Where water or a CH₃, NH₃ or NH₄ group turns, a measured coupling is an average, and can be far smaller.", "The remaining notes are on the crystal's structure and ground state.", "In a crystal of molecules, the gap in r²SCAN+rVV10 was typically 35 to 45% narrower than by G₀W₀ in our tests."], "caution": "The crystal's structure or ground state is in some doubt; see the notes after the results.", "values": {"sites": {"C1": {"Vzz_1e21_V_per_m2": 3.34, "asymmetry": 0.1}, "C2": {"Vzz_1e21_V_per_m2": 3.3, "asymmetry": 0.07}, "C3": {"Vzz_1e21_V_per_m2": 3.45, "asymmetry": 0.06}, "C4": {"Vzz_1e21_V_per_m2": 2.3, "asymmetry": 0.65}, "C5": {"Vzz_1e21_V_per_m2": 3.44, "asymmetry": 0.65}, "C6": {"Vzz_1e21_V_per_m2": 3.4, "asymmetry": 0.08}, "C7": {"Vzz_1e21_V_per_m2": 2.35, "asymmetry": 0.66}, "C8": {"Vzz_1e21_V_per_m2": 3.48, "asymmetry": 0.68}, "C9": {"Vzz_1e21_V_per_m2": 3.72, "asymmetry": 0.05}, "H1": {"Vzz_1e21_V_per_m2": 2.76, "asymmetry": 0.05, "isotope": "2H", "quadrupole_coupling_size_MHz": 0.191, "highest_NQR_line_MHz": 0.146}, "H2": {"Vzz_1e21_V_per_m2": 2.78, "asymmetry": 0.07, "isotope": "2H", "quadrupole_coupling_size_MHz": 0.192, "highest_NQR_line_MHz": 0.147}, "H3": {"Vzz_1e21_V_per_m2": 2.87, "asymmetry": 0.04, "isotope": "2H", "quadrupole_coupling_size_MHz": 0.198, "highest_NQR_line_MHz": 0.151}, "H4": {"Vzz_1e21_V_per_m2": 2.7, "asymmetry": 0.07, "isotope": "2H", "quadrupole_coupling_size_MHz": 0.187, "highest_NQR_line_MHz": 0.144}, "H5": {"Vzz_1e21_V_per_m2": 2.86, "asymmetry": 0.03, "isotope": "2H", "quadrupole_coupling_size_MHz": 0.198, "highest_NQR_line_MHz": 0.15}, "H6": {"Vzz_1e21_V_per_m2": 2.72, "asymmetry": 0.06, "isotope": "2H", "quadrupole_coupling_size_MHz": 0.188, "highest_NQR_line_MHz": 0.144}, "H7": {"Vzz_1e21_V_per_m2": 2.81, "asymmetry": 0.06, "isotope": "2H", "quadrupole_coupling_size_MHz": 0.194, "highest_NQR_line_MHz": 0.149}, "O1": {"Vzz_1e21_V_per_m2": -15.7, "asymmetry": 0.04, "isotope": "17O", "quadrupole_coupling_size_MHz": 9.73, "highest_NQR_line_MHz": 2.92}, "O2": {"Vzz_1e21_V_per_m2": -15.6, "asymmetry": 0.04, "isotope": "17O", "quadrupole_coupling_size_MHz": 9.63, "highest_NQR_line_MHz": 2.89}, "N": {"Vzz_1e21_V_per_m2": -6.57, "asymmetry": 0.15, "Vzz_axis": "at 87° to its shortest bond (to C)", "isotope": "14N", "quadrupole_coupling_size_MHz": 3.25, "highest_NQR_line_MHz": 2.56}}}, "structure": {"cell": {"a": 3.738, "b": 7.856, "c": 12.067, "beta": 96}, "sites": [["C", "2a", -0.0073, 0, 0.2151], ["C", "2a", -0.0139, 0.101, 0.3103], ["C", "2a", 0.1402, 0.5368, 0.5934], ["C", "2a", 0.1308, 0.3348, 0.7789], ["C", "2a", 0.1673, 0.1985, 0.8641], ["C", "2a", 0.2669, 0.37, 0.5884], ["C", "2a", 0.26, 0.2713, 0.6827], ["C", "2a", 0.3918, 0.0955, 0.7062], ["C", "2a", 0.445, 0.9102, 0.8774], ["H", "2a", 0.0874, 0.0487, 0.1392], ["H", "2a", 0.0812, 0.2316, 0.3102], ["H", "2a", 0.1447, 0.6172, 0.5207], ["H", "2a", 0.2239, 0.8512, 0.9152], ["H", "2a", 0.3715, 0.3232, 0.5138], ["H", "2a", 0.3454, 0.4443, 0.0567], ["H", "2a", 0.4485, 0.3216, 0.1801], ["O", "2a", 0.0812, 0.1979, 0.9586], ["O", "2a", 0.462, 0.4982, 0.3531], ["N", "2a", 0.3254, 0.0609, 0.8155]], "relaxed_in": "r²SCAN+rVV10", "starting_structure": "a measured one from the Crystallography Open Database"}, "ground_state": {"method": "r²SCAN+rVV10", "program": "dft", "energy_above_hull_meV_per_atom": 189, "magnetic_order": "none"}, "notes_on_the_results": {"notes": ["Among the atoms of N, Vzz lies along 2 different directions.", "By Löwdin's projections, N's p orbital along the axis of Vzz holds 1.54 electrons, and the two across it 1.19 each on average. These counts move charge from anions to cations, so they compare only between sites with like neighbours, and to about 0.03 electron. In our tests such counts followed large changes of a gradient, but not always those of about 10%.", "The remaining notes are on the crystal's structure and ground state.", "Its volume ends 11% smaller and its cell's a ends 7% shorter than in the measured structure from which it began. The calculation leaves out thermal and zero-point expansion."]}, "run_times": {"this_property": ["r²SCAN+rVV10 single point with electric field gradients (38 atoms, 120 k-points): 11 s on 16 vCPUs (AMD EPYC).", "r²SCAN+rVV10 single point (38 atoms, 120 k-points): 13 s on 16 vCPUs (AMD EPYC).", "Together these used 6.4 vCPU-minutes."]}}